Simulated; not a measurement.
{"material": "amorphous Ga₂O₃", "defect": "S in place of O", "method": "These results are calculated by density functional theory, in the hybrid HSE06 unless a key names another functional. The film is modelled by 6 periodic cells, with no surface, which were chosen from 8 for a low energy and a wide gap. First the learned potential PET-MAD-S 1.6 quenched them from the melt at about 50 K/ps, with springs to keep hot anions from pairing. r²SCAN then aged each by keeping whichever of over 100 local disturbances lowered it, and r²SCAN+rVV10 relaxed it to zero stress. Plain r²SCAN then relaxed its atoms once more. Each site is a random O atom of a cell. The film only relaxes about the defect, and isn't melted or annealed with it, so an impurity that was there during growth may be bonded otherwise. Our plane-wave PAW DFT code relaxed each charge at fixed volume and spin, first in r²SCAN (500 eV) from distorted starts and from the neighbouring charges' structures, and then in HSE06 (450 eV) from the best of those, at the k-point (¼, ¼, ¼), with Γ too for the band edges. Spin–orbit coupling and zero-point motion are left out. Charged cells have Kumagai and Oba's correction, and vertical levels that of Gake et al., both in our own code, with the film's dielectric constants from perturbation theory in r²SCAN, at Γ in one to three of its cells.", "known_error": "In our tests, mostly on vacancies, H and main-group guests in oxides and nitrides, a site's thermodynamic level in HSE06 moved by 0.05 eV in VASP at the same structures (root mean square), by 0.2 in a cell four times as large, and by 0.2 with 60% more starts, which moved a mean of six sites by 0.1. Most hardly moved, and a few by 1 eV or more. Those starts moved HSE06's vertical levels by 0.4 eV, and formation energies in both HSE06 and r²SCAN by 0.2, apart from two sites in Si₃N₄. Where we compared them, HSE06's gaps of such cells lay from about 1.5 eV under measured ones (SiO₂ and AlN) to about 1 over (Nb₂O₅), so whether a level near an edge is in a real film's gap isn't settled.", "check_against_measurements": "In HSE06, eleven vertical levels in amorphous oxides were 0.9 eV from measured absorption, photoemission and detrapping energies (root mean square), which misses our bar of 0.6, though an absorption also has the attraction that these leave out. The error in a change was 1.2 eV, against 2.1 for predicting none. HSE06's thermodynamic levels in two silicate glasses failed against redox potentials in melts: under 80% of pairs were in order, and changes were worse than predicting none. A melt compensates each charge and these cells don't, and the errors follow the defect's charge, by about 1 eV for each unit.", "definitions": "A level is the Fermi level at which two relaxed charges are equal in energy, whatever barrier lies between them. A vertical level keeps the atoms of its first charge, and has no attraction between electron and hole. Each method's edges are its own highest filled and lowest empty levels of the same cell with nothing added. They can be tail states, and they and the film's own traps can lie on the miscoordinated atoms that a fast quench leaves. U is the level at which a charge gains an electron less that at which it loses one. It is given only at sites where every carrier is on or beside the defect, so its mean needn't be the difference of the mean levels. A carrier counts as spread if under about half of it lies in a sphere of 15 atoms' volume. So small a cell can't hold a shallow, hydrogen-like state. A state with no unpaired electron is spin-restricted. Each method has its own state of each charge, which is the lowest that it found, except that one with a spread carrier has to be 0.7 eV lower to count, and one with a carrier trapped elsewhere 0.5 eV. Charges that weren't tried can be lower, as the film itself can trap further carriers. A bond is any contact within 0.45 Å of the covalent radii's sum that no third atom bridges at over 80°. Formation energies have the Fermi level at the method's own valence edge, and exchange atoms with orthorhombic S₈ and O₂ molecules. They leave out what the glass itself gained, where undoing the defect shows a gain. An atom's spin or share is that in its Voronoi cell.", "charges_tried": ["+2", "+1", "0", "−1"], "site": "4 of 6", "place_angstrom": [8.8, 1.91, 8.52], "bonds_of_the_O_that_was_there_in_r2scan": "Ga at 1.89, Ga at 1.92, Ga at 2.00 Å", "the_host_cells_atoms_by_number_of_bonds_in_r2scan": {"Ga": {"4": 15, "5": 23, "6": 4}, "O": {"3": 53, "4": 10}}, "structure_before_relaxing_made_from_the_r2scan_host": {"lattice_angstrom": [[10.569, -0.073, -0.268], [-0.071, 10.594, 0.08], [-0.266, 0.076, 10.57]], "positions_angstrom": {"Ga1": [5.75, 8.42, 4.75], "Ga2": [0.6, 3.63, 4.98], "Ga3": [1.84, 9.27, 3.07], "Ga4": [3.6, 7.51, 6.93], "Ga5": [6.19, 9.57, 7.2], "Ga6": [1.08, 9.78, 0.24], "Ga7": [9.38, 9.26, 2.07], "Ga8": [5.06, 2.81, 3.34], "Ga9": [3.12, 1.49, 0.92], "Ga10": [7.86, 6.61, 6.37], "Ga11": [5.91, 2.19, 6.37], "Ga12": [7.28, 0.48, 4.23], "Ga13": [10.01, 6.97, 4.43], "Ga14": [1.47, 3.83, 9.96], "Ga15": [7.93, 7.07, 0.19], "Ga16": [7.8, 3.69, 4.24], "Ga17": [5.35, 0.47, 9.79], "Ga18": [3.54, 5.74, 9.87], "Ga19": [9.54, 4.31, 1.7], "Ga20": [6.12, 4.52, 1.06], "Ga21": [9.98, 2.07, 9.99], "Ga22": [9.15, 9.82, 6.56], "Ga23": [0.94, 1.61, 7.55], "Ga24": [0.95, 8.21, 8.66], "Ga25": [3.84, 2.69, 8.31], "Ga26": [8.58, 10.05, 9.67], "Ga27": [7.16, 2.46, 9.34], "Ga28": [0.76, 6.53, 0.89], "Ga29": [4.34, 7.13, 2.34], "Ga30": [9.33, 5.62, 9.03], "Ga31": [4.71, 10.16, 2.38], "Ga32": [2.49, 4.43, 2.23], "Ga33": [7.83, 1.65, 1.48], "Ga34": [2.11, 6.01, 4.49], "Ga35": [7.45, 6.41, 3.06], "Ga36": [10.12, 1.03, 3.78], "Ga37": [4.97, 4.96, 5.73], "Ga38": [6.31, 5.44, 8.51], "Ga39": [8.95, 3.47, 7.28], "Ga40": [2.84, 1.27, 5.24], "Ga41": [1.12, 9.18, 5.79], "Ga42": [4.0, 8.6, 9.93], "O43": [0.43, -0.04, 6.88], "O44": [8.92, 7.64, 2.99], "O45": [-0.41, 0.32, 0.46], "O46": [7.54, 6.81, 8.97], "O47": [5.89, 4.25, 4.35], "O48": [6.12, 6.02, 6.78], "O49": [4.56, 4.07, 2.01], "O50": [2.29, 5.37, 0.38], "O51": [9.59, 3.0, 3.75], "O52": [5.73, 6.98, 3.63], "O53": [3.86, 1.63, 9.93], "O54": [7.19, 0.71, 10.33], "O55": [4.38, 1.34, 2.3], "O56": [2.17, 10.56, 1.52], "O57": [2.04, 2.95, 1.13], "O58": [0.43, 5.53, 5.16], "O59": [4.7, 8.76, 6.19], "O60": [2.31, 4.08, 4.12], "O61": [7.86, 4.58, 2.51], "O62": [4.3, 7.1, 0.54], "O63": [6.68, 6.37, 1.3], "O64": [6.91, 2.1, 3.29], "O65": [10.26, 9.3, 9.02], "O66": [3.53, 6.12, 5.72], "O67": [3.68, 8.76, 2.95], "O68": [2.22, 9.07, 9.74], "O69": [0.75, 8.31, 1.51], "O70": [6.37, 0.44, 5.93], "O71": [5.17, 9.58, 8.74], "O72": [8.52, 0.3, 2.54], "O73": [7.92, 9.82, 7.95], "O74": [8.43, 8.77, 0.51], "O75": [5.74, 1.76, 8.3], "O76": [0.14, 10.06, 3.44], "O77": [9.33, 5.82, 0.39], "O78": [2.75, 1.69, 7.1], "O79": [1.07, 1.89, 9.39], "O80": [5.22, 4.94, 9.88], "O81": [4.89, 3.67, 7.04], "O82": [0.3, 6.75, 9.53], "O83": [6.77, 2.88, 0.52], "O84": [4.49, 2.01, 4.93], "O85": [3.97, 7.07, 8.64], "O86": [7.25, 8.35, 5.93], "O87": [0.05, 3.09, 6.8], "O88": [1.87, 8.08, 7.09], "O89": [2.86, 4.19, 8.85], "O90": [5.04, 9.78, 0.63], "O91": [2.44, 10.11, 4.85], "O92": [8.91, 0.4, 5.08], "O93": [0.57, 5.19, 2.26], "O94": [6.11, 9.78, 3.55], "O95": [9.38, 2.64, 0.97], "O96": [9.92, 8.24, 5.85], "O97": [7.6, 4.12, 8.68], "O98": [9.11, 5.48, 7.18], "O99": [8.26, 5.86, 4.7], "O100": [1.15, 1.82, 4.69], "O101": [10.25, 3.99, 9.39], "O102": [7.62, 3.04, 6.01], "O103": [1.25, 7.81, 4.33], "O104": [2.91, 6.18, 2.83], "S105": [8.8, 1.91, 8.52]}}, "gap_in_hse06_ev": 3.67, "gap_in_r2scan_ev": 2.52, "levels": [{"charges": "+2/+1", "above_valence_edge_in_hse06_ev": 3.39, "below_conduction_edge_in_hse06_ev": 0.28, "above_valence_edge_in_r2scan_ev": 2.33}, {"charges": "+1/0", "above_valence_edge_in_hse06_ev": 1.86, "below_conduction_edge_in_hse06_ev": 1.82, "above_valence_edge_in_r2scan_ev": 1.07}, {"charges": "0/−1", "above_valence_edge_in_hse06_ev": null, "below_conduction_edge_in_hse06_ev": null, "notes_on_hse06": ["Here there is no value, as a carrier is spread over the cell at charge −1."]}, {"charges": "+2/0", "above_valence_edge_in_hse06_ev": 2.62, "below_conduction_edge_in_hse06_ev": 1.05, "above_valence_edge_in_r2scan_ev": 1.7}], "vertical_levels": [{"from_charge": "+1", "to_charge": "+2", "above_valence_edge_in_hse06_ev": 0.39, "below_conduction_edge_in_hse06_ev": 3.29}, {"from_charge": "+1", "to_charge": "0", "above_valence_edge_in_hse06_ev": 3.57, "below_conduction_edge_in_hse06_ev": 0.1}, {"from_charge": "0", "to_charge": "+1", "above_valence_edge_in_hse06_ev": 0.5, "below_conduction_edge_in_hse06_ev": 3.18}], "u_by_charge_in_hse06_ev": {"+1": -1.53}, "gained_by_the_glass_itself_in_hse06_ev": 0.16, "gained_by_the_glass_itself_in_r2scan_ev": 0.22, "states_in_hse06": [{"charge": "+2", "unpaired_electrons": 0, "carriers": "on or beside the defect", "lowest_of_the_charges_tried_at_fermi_levels": "below 2.62 eV", "formation_energy_in_r2scan_ev": -0.4, "correction_included_in_hse06_ev": 0.62, "bonds_of_the_added_S": "O at 1.68, Ga at 2.42, Ga at 2.43, Ga at 2.62 Å", "new_bonds_between_anions": ["O73–S105 at 1.68 Å"], "other_minima": [{"uncorrected_energy_over_this_in_hse06_ev": 0.23, "unpaired_electrons": 0}], "unpaired_electrons_tried_in_either_method": [0, 2], "starts": {"HSE06": 2, "r²SCAN": 18}, "largest_force_ev_per_angstrom": 0.013, "relaxed_positions_of_atoms_that_moved_over_0.15_angstrom": {"Ga1": [4.91, 8.74, 4.46], "Ga2": [0.47, 3.51, 4.87], "Ga3": [1.84, 9.06, 3.36], "Ga4": [3.63, 7.28, 6.87], "Ga5": [5.86, 9.89, 7.18], "Ga6": [2.17, 9.91, 0.54], "Ga7": [9.2, 9.24, 2.29], "Ga9": [3.37, 2.29, 0.67], "Ga10": [7.4, 7.15, 6.42], "Ga11": [6.7, 2.55, 7.09], "Ga12": [7.13, 0.58, 4.47], "Ga14": [1.09, 4.36, 9.31], "Ga15": [7.38, 7.46, 0.47], "Ga16": [8.02, 3.55, 4.01], "Ga17": [5.33, 0.91, 9.72], "Ga18": [3.57, 5.5, 9.73], "Ga19": [9.45, 4.84, 1.25], "Ga20": [6.05, 4.33, 0.91], "Ga21": [10.61, 1.96, 10.58], "Ga23": [0.74, 1.69, 7.48], "Ga24": [1.49, 8.01, 8.94], "Ga25": [3.57, 2.94, 7.95], "Ga26": [9.39, 9.82, 9.84], "Ga27": [8.07, 2.82, 9.7], "Ga28": [1.93, 6.71, 1.22], "Ga29": [4.64, 7.06, 2.17], "Ga30": [9.6, 6.58, 9.14], "Ga31": [5.01, 10.11, 2.0], "Ga32": [1.91, 4.11, 2.12], "Ga33": [7.7, 1.45, 1.53], "Ga34": [2.05, 5.88, 4.38], "Ga35": [7.33, 6.39, 3.34], "Ga36": [10.05, 0.88, 3.78], "Ga38": [6.57, 5.72, 8.62], "Ga39": [9.13, 4.31, 7.03], "Ga40": [2.71, 1.18, 5.14], "Ga41": [1.1, 9.11, 6.09], "Ga42": [4.52, 8.29, 9.84], "O43": [0.44, -0.14, 7.11], "O45": [0.68, 0.11, -0.01], "O46": [6.22, 7.39, 9.48], "O47": [5.76, 4.41, 4.16], "O48": [5.85, 6.16, 6.87], "O49": [4.7, 3.28, 1.69], "O50": [2.67, 4.25, 0.3], "O51": [9.63, 2.74, 3.5], "O52": [5.69, 7.19, 3.8], "O53": [3.86, 2.03, 9.57], "O54": [8.77, 1.29, 10.75], "O55": [6.14, 0.7, 0.9], "O56": [3.47, 10.98, 1.27], "O57": [1.67, 2.33, 1.55], "O58": [0.26, 5.42, 5.02], "O60": [2.1, 3.99, 3.96], "O61": [8.36, 4.89, 2.79], "O62": [3.82, 6.8, 0.49], "O63": [6.37, 6.09, 1.59], "O65": [10.2, 8.36, 8.92], "O66": [3.48, 5.97, 5.6], "O68": [2.71, 9.15, 9.72], "O69": [1.52, 8.49, 1.57], "O70": [6.27, 0.88, 6.18], "O71": [5.2, 9.9, 8.88], "O72": [8.44, 0.24, 2.7], "O73": [8.5, 10.53, 8.32], "O74": [8.61, 8.92, 0.56], "O75": [6.53, 1.93, 8.87], "O76": [0.19, 10.06, 3.23], "O77": [8.79, 6.17, 0.09], "O78": [2.59, 1.76, 6.93], "O79": [1.0, 2.48, 9.23], "O80": [5.31, 4.79, 9.74], "O81": [5.02, 3.43, 6.87], "O82": [1.11, 6.5, 10.0], "O83": [7.51, 3.24, 0.81], "O84": [4.08, 1.55, 4.08], "O85": [3.8, 7.01, 8.63], "O86": [7.33, 8.97, 6.5], "O87": [-0.01, 3.27, 6.69], "O88": [1.89, 7.88, 7.17], "O89": [2.72, 4.53, 8.33], "O90": [5.6, 8.56, 1.06], "O91": [2.35, 9.93, 5.0], "O93": [0.62, 5.45, 1.96], "O94": [5.91, 10.05, 3.68], "O95": [10.01, 3.62, -0.08], "O96": [9.93, 8.34, 5.71], "O97": [7.66, 4.09, 8.33], "O98": [8.19, 6.53, 7.91], "O99": [8.16, 6.27, 5.04], "O100": [0.98, 1.66, 4.85], "O101": [10.31, 5.17, 8.14], "O102": [7.83, 3.58, 5.85], "O103": [1.23, 7.62, 4.35], "O104": [3.01, 6.08, 2.7], "S105": [8.99, 1.52, 7.86]}}, {"charge": "+1", "unpaired_electrons": 1, "carriers": "on or beside the defect", "formation_energy_in_r2scan_ev": 1.92, "correction_included_in_hse06_ev": 0.19, "bonds_of_the_added_S": "Ga at 2.34, Ga at 2.60, Ga at 2.63, Ga at 2.69 Å", "atoms_with_most_spin": [{"atom": "S105", "spin": 0.56}, {"atom": "O73", "spin": 0.27, "from_the_added_atom_angstrom": 2.3, "bonds": "Ga at 1.84, Ga at 1.92, Ga at 2.11 Å"}], "other_minima": [{"uncorrected_energy_over_this_in_hse06_ev": 0.51, "unpaired_electrons": 1, "carriers": "some spread over the cell"}], "unpaired_electrons_tried_in_either_method": [1], "starts": {"HSE06": 2, "r²SCAN": 20}, "largest_force_ev_per_angstrom": 0.01, "relaxed_positions_of_atoms_that_moved_over_0.15_angstrom": {"Ga1": [5.08, 8.58, 4.57], "Ga3": [1.84, 9.04, 3.34], "Ga5": [6.12, 9.71, 7.33], "Ga6": [1.74, 9.8, 0.6], "Ga7": [9.18, 9.26, 2.24], "Ga8": [5.05, 2.87, 3.62], "Ga9": [3.61, 1.82, 0.99], "Ga10": [7.64, 6.89, 6.45], "Ga11": [6.64, 2.4, 6.85], "Ga12": [7.13, 0.46, 4.45], "Ga14": [1.38, 4.03, 9.16], "Ga15": [7.6, 7.18, 0.32], "Ga16": [8.01, 3.59, 4.08], "Ga17": [5.48, 0.86, 9.78], "Ga18": [3.5, 5.58, 9.64], "Ga19": [9.56, 4.59, 1.33], "Ga20": [5.85, 4.36, 1.01], "Ga21": [10.81, 1.93, 10.57], "Ga22": [9.02, 9.69, 6.57], "Ga23": [0.83, 1.63, 7.37], "Ga24": [1.17, 8.29, 8.83], "Ga25": [3.92, 2.68, 8.01], "Ga26": [8.95, 9.76, 9.7], "Ga27": [7.88, 2.72, 9.81], "Ga28": [1.84, 6.56, 1.05], "Ga29": [4.59, 7.12, 2.12], "Ga30": [9.75, 6.34, 9.14], "Ga31": [4.72, 9.99, 2.18], "Ga32": [2.29, 4.12, 2.11], "Ga33": [7.27, 1.41, 1.61], "Ga34": [2.11, 5.88, 4.35], "Ga35": [7.37, 6.37, 3.24], "Ga38": [6.43, 5.52, 8.66], "Ga39": [9.18, 4.17, 7.28], "Ga40": [2.77, 1.15, 5.17], "Ga41": [1.06, 9.12, 6.02], "Ga42": [4.19, 8.49, 9.9], "O43": [0.37, -0.2, 7.17], "O45": [0.18, 0.08, 0.19], "O46": [6.75, 7.23, 9.21], "O47": [5.86, 4.45, 4.08], "O49": [4.43, 3.43, 1.88], "O50": [2.56, 4.54, 0.17], "O51": [9.66, 2.77, 3.64], "O53": [3.78, 1.77, 9.8], "O54": [7.34, 0.95, 10.37], "O55": [5.47, 0.92, 1.26], "O56": [2.99, 10.65, 1.64], "O57": [1.86, 2.38, 1.47], "O58": [0.35, 5.41, 4.96], "O60": [2.22, 3.95, 4.01], "O61": [8.32, 4.8, 2.7], "O62": [3.69, 6.9, 0.44], "O63": [6.38, 6.16, 1.48], "O64": [6.85, 2.11, 3.51], "O65": [9.92, 8.35, 8.88], "O67": [3.74, 8.62, 3.19], "O68": [2.41, 9.32, 9.7], "O69": [1.38, 8.31, 1.61], "O70": [6.31, 0.67, 6.13], "O71": [5.2, 9.82, 8.95], "O73": [8.02, 10.11, 8.15], "O75": [5.73, 2.1, 8.42], "O76": [0.17, 10.07, 3.22], "O77": [9.01, 5.95, 0.14], "O79": [1.09, 2.2, 9.2], "O81": [4.95, 3.31, 6.4], "O82": [1.06, 6.7, 9.78], "O83": [7.17, 3.15, 0.86], "O84": [4.03, 1.47, 3.94], "O86": [7.31, 8.67, 6.27], "O87": [0.18, 3.34, 6.78], "O88": [1.86, 7.95, 7.18], "O89": [2.96, 4.33, 8.24], "O90": [5.32, 8.67, 1.01], "O91": [2.31, 9.94, 4.98], "O93": [0.7, 5.24, 1.9], "O94": [5.95, 9.91, 3.66], "O95": [9.65, 2.91, 0.45], "O96": [9.93, 8.32, 5.67], "O98": [8.93, 6.09, 7.45], "O99": [8.21, 6.13, 4.89], "O100": [0.99, 1.63, 4.98], "O101": [10.25, 4.52, 8.83], "O102": [7.88, 3.52, 5.93], "O103": [1.25, 7.61, 4.36], "O104": [3.03, 5.99, 2.64], "S105": [8.85, 1.65, 7.98]}}, {"charge": "0", "unpaired_electrons": 0, "lowest_of_the_charges_tried_at_fermi_levels": "above 2.62 eV", "formation_energy_in_r2scan_ev": 2.99, "bonds_of_the_added_S": "Ga at 2.29, Ga at 2.50, Ga at 2.60, Ga at 2.63 Å", "unpaired_electrons_tried_in_either_method": [0], "starts": {"HSE06": 1, "r²SCAN": 10}, "largest_force_ev_per_angstrom": 0.013, "relaxed_positions_of_atoms_that_moved_over_0.15_angstrom": {"Ga1": [5.4, 8.54, 4.7], "Ga3": [1.92, 9.05, 3.36], "Ga5": [6.09, 9.64, 7.3], "Ga6": [1.7, 9.82, 0.63], "Ga7": [9.23, 9.26, 2.19], "Ga8": [5.07, 2.86, 3.6], "Ga9": [3.61, 1.82, 0.99], "Ga10": [7.63, 6.89, 6.37], "Ga11": [6.68, 2.37, 6.89], "Ga12": [7.13, 0.48, 4.47], "Ga14": [1.38, 4.08, 9.15], "Ga15": [7.57, 7.21, 0.31], "Ga16": [8.02, 3.6, 4.09], "Ga17": [5.47, 0.81, 9.79], "Ga18": [3.52, 5.6, 9.64], "Ga19": [9.56, 4.62, 1.27], "Ga20": [5.89, 4.35, 0.98], "Ga21": [10.81, 1.95, 10.56], "Ga23": [0.84, 1.69, 7.39], "Ga24": [1.16, 8.35, 8.85], "Ga25": [3.94, 2.68, 8.04], "Ga26": [8.78, 9.92, 9.65], "Ga27": [7.89, 2.68, 9.77], "Ga28": [1.84, 6.58, 1.04], "Ga29": [4.58, 7.15, 2.15], "Ga30": [9.74, 6.43, 9.11], "Ga31": [4.72, 9.97, 2.23], "Ga32": [2.27, 4.14, 2.11], "Ga33": [7.3, 1.36, 1.59], "Ga34": [2.12, 5.9, 4.35], "Ga35": [7.4, 6.35, 3.19], "Ga38": [6.44, 5.53, 8.64], "Ga39": [9.18, 4.08, 7.34], "Ga41": [1.03, 9.1, 5.99], "Ga42": [4.19, 8.49, 9.92], "O43": [0.4, -0.16, 7.16], "O45": [0.16, 0.12, 0.22], "O46": [6.64, 7.23, 9.23], "O47": [5.85, 4.42, 4.12], "O49": [4.46, 3.41, 1.86], "O50": [2.56, 4.58, 0.18], "O51": [9.67, 2.78, 3.65], "O53": [3.78, 1.77, 9.81], "O54": [7.41, 0.84, 10.34], "O55": [5.5, 0.87, 1.23], "O56": [2.99, 10.66, 1.66], "O57": [1.86, 2.4, 1.47], "O58": [0.35, 5.44, 4.92], "O59": [4.57, 8.82, 6.32], "O60": [2.23, 3.96, 4.0], "O61": [8.29, 4.76, 2.64], "O62": [3.71, 6.9, 0.45], "O63": [6.39, 6.14, 1.45], "O64": [6.87, 2.11, 3.48], "O65": [9.94, 8.45, 8.96], "O67": [3.79, 8.62, 3.23], "O68": [2.42, 9.35, 9.74], "O69": [1.39, 8.32, 1.64], "O70": [6.31, 0.66, 6.14], "O71": [5.17, 9.81, 8.95], "O73": [7.88, 9.66, 8.02], "O75": [5.77, 2.08, 8.47], "O76": [0.2, 10.06, 3.23], "O77": [9.0, 5.99, 0.11], "O79": [1.12, 2.25, 9.22], "O80": [5.17, 4.79, 9.81], "O81": [4.98, 3.29, 6.48], "O82": [1.05, 6.74, 9.78], "O83": [7.14, 3.06, 0.79], "O84": [4.05, 1.47, 3.96], "O86": [7.02, 8.56, 5.9], "O87": [0.27, 3.41, 6.78], "O88": [1.81, 7.96, 7.19], "O89": [2.97, 4.34, 8.26], "O90": [5.34, 8.66, 1.02], "O91": [2.29, 9.96, 5.0], "O93": [0.69, 5.26, 1.88], "O94": [6.0, 9.92, 3.63], "O95": [9.65, 2.93, 0.43], "O96": [9.85, 8.35, 5.7], "O98": [8.87, 6.12, 7.47], "O99": [8.24, 6.08, 4.85], "O100": [1.01, 1.65, 4.96], "O101": [10.26, 4.6, 8.82], "O102": [7.89, 3.49, 5.94], "O103": [1.25, 7.65, 4.41], "O104": [3.01, 6.01, 2.64], "S105": [8.93, 1.68, 8.0]}}, {"charge": "−1", "unpaired_electrons": 1, "carriers": "some spread over the cell", "bonds_of_the_added_S": "Ga at 2.29, Ga at 2.48, Ga at 2.58, Ga at 2.64 Å", "atoms_with_most_spin": [{"atom": "Ga20", "spin": 0.06, "from_the_added_atom_angstrom": 5.6, "bonds": "O at 1.81, O at 1.84, O at 1.93, O at 1.94 Å"}], "unpaired_electrons_tried_in_either_method": [1], "starts": {"HSE06": 3, "r²SCAN": 16}, "largest_force_ev_per_angstrom": 0.021, "relaxed_positions_of_atoms_that_moved_over_0.15_angstrom": {"Ga1": [5.41, 8.54, 4.7], "Ga3": [1.93, 9.05, 3.36], "Ga5": [6.1, 9.64, 7.3], "Ga6": [1.7, 9.82, 0.64], "Ga7": [9.26, 9.27, 2.19], "Ga8": [5.06, 2.85, 3.6], "Ga9": [3.6, 1.81, 1.0], "Ga10": [7.63, 6.89, 6.37], "Ga11": [6.68, 2.37, 6.9], "Ga12": [7.14, 0.49, 4.48], "Ga14": [1.38, 4.08, 9.15], "Ga15": [7.57, 7.23, 0.31], "Ga16": [8.01, 3.62, 4.09], "Ga17": [5.48, 0.81, 9.8], "Ga18": [3.51, 5.6, 9.65], "Ga19": [9.56, 4.63, 1.26], "Ga20": [5.87, 4.35, 0.99], "Ga21": [10.8, 1.95, 10.57], "Ga23": [0.84, 1.69, 7.39], "Ga24": [1.16, 8.36, 8.85], "Ga25": [3.95, 2.69, 8.05], "Ga26": [8.77, 9.93, 9.66], "Ga27": [7.88, 2.69, 9.77], "Ga28": [1.84, 6.58, 1.04], "Ga29": [4.6, 7.13, 2.15], "Ga30": [9.74, 6.44, 9.1], "Ga31": [4.73, 9.97, 2.23], "Ga32": [2.29, 4.13, 2.11], "Ga33": [7.31, 1.36, 1.59], "Ga34": [2.13, 5.9, 4.35], "Ga38": [6.43, 5.54, 8.65], "Ga39": [9.18, 4.09, 7.34], "Ga41": [1.04, 9.1, 6.0], "Ga42": [4.18, 8.49, 9.92], "O43": [0.41, -0.15, 7.16], "O45": [0.16, 0.12, 0.22], "O46": [6.66, 7.24, 9.22], "O47": [5.85, 4.41, 4.12], "O49": [4.42, 3.39, 1.87], "O50": [2.56, 4.58, 0.18], "O51": [9.67, 2.79, 3.66], "O53": [3.78, 1.76, 9.81], "O54": [7.42, 0.83, 10.33], "O55": [5.51, 0.86, 1.23], "O56": [2.99, 10.65, 1.67], "O57": [1.85, 2.39, 1.48], "O58": [0.37, 5.44, 4.92], "O59": [4.57, 8.83, 6.32], "O60": [2.24, 3.96, 4.01], "O61": [8.3, 4.77, 2.63], "O62": [3.7, 6.91, 0.45], "O63": [6.38, 6.15, 1.45], "O64": [6.87, 2.1, 3.48], "O65": [9.93, 8.45, 8.94], "O67": [3.81, 8.61, 3.24], "O68": [2.42, 9.36, 9.74], "O69": [1.39, 8.32, 1.65], "O70": [6.31, 0.66, 6.14], "O71": [5.17, 9.81, 8.95], "O73": [7.88, 9.68, 8.02], "O75": [5.78, 2.09, 8.48], "O76": [0.22, 10.08, 3.23], "O77": [9.01, 6.0, 0.11], "O79": [1.12, 2.25, 9.22], "O80": [5.16, 4.79, 9.81], "O81": [4.98, 3.3, 6.49], "O82": [1.06, 6.75, 9.78], "O83": [7.12, 3.06, 0.78], "O84": [4.06, 1.45, 3.98], "O86": [7.03, 8.56, 5.91], "O87": [0.28, 3.42, 6.78], "O88": [1.82, 7.96, 7.2], "O89": [2.97, 4.34, 8.26], "O90": [5.34, 8.66, 1.02], "O91": [2.3, 9.96, 5.01], "O93": [0.7, 5.26, 1.89], "O94": [6.02, 9.92, 3.63], "O95": [9.64, 2.94, 0.42], "O96": [9.86, 8.35, 5.7], "O98": [8.88, 6.12, 7.45], "O99": [8.24, 6.08, 4.84], "O100": [1.01, 1.65, 4.97], "O101": [10.26, 4.61, 8.83], "O102": [7.88, 3.5, 5.94], "O103": [1.27, 7.66, 4.42], "O104": [3.02, 6.01, 2.65], "S105": [8.92, 1.71, 7.99]}}]}